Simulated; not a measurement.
{"formula": "TiTaGe2As2", "space_group": "P4mm", "property": "electric field gradients and quadrupole couplings", "method": {"name": "r²SCAN", "program": "dft", "known_error": "In our tests on 74 crystals, 83 quadrupole couplings of various elements lay typically 10% from the measured ones, and within 25% four times in five, though small ones can be far off."}, "notes": ["The gradients are for atoms at rest. Vzz is the tensor's principal value of largest size. A coupling is the size of eQVzz/h, for the isotope's tabulated quadrupole moment Q (Stone, IAEA, INDC(NDS)-0833, 2021). A site's number counts its element's sites in the structure's order.", "Spin–orbit coupling is left out, which can move the gradients at and beside Ta. In our tests it moved some heavy elements' by next to nothing, and Bi's in Bi₂Se₃ by over half."], "caution": "Some of these results are doubtful; see the notes after them.", "structure": {"cell": {"a": 3.562, "c": 7.905}, "sites": [["Ti", "1a", 0, 0, 0], ["Ta", "1b", 0.5, 0.5, 0.4701], ["Ge", "2c", 0.5, 0, 0.7363], ["As", "1a", 0, 0, 0.3397], ["As", "1b", 0.5, 0.5, 0.1207]], "relaxed_in": "r²SCAN", "starting_structure": "a calculated one from the Open Quantum Materials Database"}, "values": {"sites": {"Ti": {"Vzz_1e21_V_per_m2": -1.89, "asymmetry": 0.0, "isotope": "49Ti", "quadrupole_coupling_size_MHz": 11.3, "highest_NQR_line_MHz": 2.42}, "Ta": {"Vzz_1e21_V_per_m2": -13.7, "asymmetry": 0.0, "isotope": "181Ta", "quadrupole_coupling_size_MHz": 1047, "highest_NQR_line_MHz": 224}, "Ge": {"Vzz_1e21_V_per_m2": -12.4, "asymmetry": 0.0, "isotope": "73Ge", "quadrupole_coupling_size_MHz": 58.7, "highest_NQR_line_MHz": 9.78}, "As1": {"Vzz_1e21_V_per_m2": -4.56, "asymmetry": 0.0, "Vzz_axis": "along c (towards a neighbouring Ti)", "isotope": "75As", "quadrupole_coupling_size_MHz": 34.3, "highest_NQR_line_MHz": 17.1}, "As2": {"Vzz_1e21_V_per_m2": 2.01, "asymmetry": 0.0, "Vzz_axis": "along c (towards a neighbouring Ta)", "isotope": "75As", "quadrupole_coupling_size_MHz": 15.1, "highest_NQR_line_MHz": 7.55}}}, "ground_state": {"method": "r²SCAN", "program": "dft", "energy_above_hull_meV_per_atom": 62, "magnetic_order": "none"}, "notes_on_the_results": {"notes": ["By Löwdin's projections, As1's p orbital along the axis of Vzz holds 1.23 electrons, and the two across it 1.16 each on average; As2's p orbital along the axis of Vzz holds 1.19 electrons, and the two across it 1.22 each on average. These counts move charge from anions to cations, so they compare only between sites with like neighbours, and to about 0.03 electron. In our tests an imbalance of under 0.2 electron followed the gradient poorly.", "At Ti, Ta and Ge, a coarser mesh of k-points may change the gradient by up to a quarter, or by 0.04 × 10²¹ V/m² where it is small."]}, "run_times": {"this_property": ["r²SCAN single point with electric field gradients (6 atoms, 4,046 k-points): 14 s on 16 vCPUs (AMD EPYC).", "r²SCAN single point with electric field gradients (6 atoms, 1,800 k-points): 27 s on 4 vCPUs (AMD EPYC).", "r²SCAN single point (6 atoms, 968 k-points): 23 s on 4 vCPUs (AMD EPYC).", "Together these used 7.1 vCPU-minutes."]}}